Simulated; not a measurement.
{"formula": "C2H4O", "space_group": "P2_1/c", "property": "Bader charges", "method": {"name": "r²SCAN+rVV10, with Bader's analysis of the density", "program": "our DFT code", "known_error": "In our tests on over 100 crystals, our DFT code's and VASP's mean charges of an element differed by 0.01 e in the median, and by about 0.3 e at most, in perchlorates, where our DFT code's match a calculation with all the electrons."}, "notes": ["A Bader charge is not an oxidation state: in a salt it's usually smaller, and in an alloy it also counts how the atoms share the space.", "Our own script averages the atoms' charges, and gives any maximum of the density on a bond between two like atoms of a non-metal or metalloid to those atoms.", "The remaining notes are on the crystal's structure and ground state.", "In a crystal of molecules, the gap in r²SCAN+rVV10 was typically 35 to 45% narrower than by G₀W₀ in our tests."], "caution": "The crystal's structure or ground state is in some doubt; see the notes after the results.", "structure": {"cell": {"a": 4.477, "b": 8.285, "c": 6.969, "beta": 117.37}, "sites": [["C", "4e", 0.1487, 0.0577, 0.3027], ["C", "4e", 0.3551, 0.1334, 0.2157], ["H", "4e", 0.0834, 0.5691, 0.7698], ["H", "4e", 0.1514, 0.1075, 0.4476], ["H", "4e", 0.4356, 0.0614, 0.1177], ["H", "4e", 0.4883, 0.7364, 0.2017], ["O", "4e", -0.0012, 0.1621, 0.1175]], "relaxed_in": "r²SCAN+rVV10", "starting_structure": "a measured one from the Crystallography Open Database"}, "values": {"mean_charges_e": {"C": 0.35, "H": 0.08, "O": -1.0}, "mean_basin_volumes_Å3": {"C": 9.4, "H": 6.1, "O": 14.3}}, "ground_state": {"method": "r²SCAN+rVV10", "program": "our DFT code", "energy_above_hull_meV_per_atom": 363, "magnetic_order": "none"}, "notes_on_the_results": {"notes": ["The remaining notes are on the crystal's structure and ground state.", "Its volume ends 9% smaller than in the measured structure from which it began. The calculation leaves out thermal and zero-point expansion.", "Another structure of this formula, a measured one (COD 7225252) in space group P-1, made of separate C₄H₈O₂ molecules, lies 232 meV per atom below the crystal."]}, "run_times": {"this_property": ["Our DFT code, r²SCAN+rVV10 single point with Bader charges (28 atoms, 180 k-points): 13 s on 16 vCPUs (AMD EPYC)."]}}